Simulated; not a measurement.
{"formula": "Rb4MnBr6", "space_group": "R-3c", "property": "phonon spectrum", "method": {"name": "harmonic phonons by finite displacements in r²SCAN+U+rVV10", "program": "The DFT code for the forces and phonopy 4.13 for the interpolation, with our own scripts for the force constants and sums", "known_error": "In our tests of r²SCAN on magnetic insulators, mostly with a U, the highest optical frequency at Γ, without any longitudinal shift, was typically 1% from the measured one and at worst 35% (17 crystals), and the entropy, which lacks the spins' part, up to 22% too low (4)."}, "notes": ["The force constants are from frozen waves at 4 distinct wavevectors, on a superlattice that is at least 18 Å across.", "The LO–TO splitting is from Born charges and ε∞ found by perturbation theory with PBEsol+U, on the crystal as relaxed in PBEsol+U, with a U of 3.9 eV on Mn, so the longitudinal modes and the highest frequency are less sure than the rest.", "The optical frequencies at Γ are without the shift of the longitudinal modes.", "The sums over the modes are given whether or not the crystal survives to each temperature, and leave out anharmonicity, thermal expansion and the spins' part.", "An instability between the calculated wavevectors could be missed, as could a weak one to a uniform strain.", "The Debye temperature is that of a Debye spectrum with the same mean frequency, and can lie far from the usual one, which rests on the sound waves.", "The dispersion's lines are in the reciprocal axes of the conventional cell, and run from Γ up to the wave that doubles the primitive cell. A point with * is interpolated, which is least sure for the lowest branches, and can make a real mode imaginary. At ζ = 0 the longitudinal modes have their shift for that direction.", "Wavevectors q are in the reciprocal axes of the conventional cell.", "The remaining notes are on the crystal's structure and ground state.", "In our tests on five chlorides and bromides, the gap in r²SCAN with a U was up to 1.5 eV too narrow.", "r²SCAN+U+rVV10 can choose the wrong magnetic order, or give one to a crystal that really has none."], "caution": "The crystal's structure or ground state is in some doubt; see the notes after the results.", "structure": {"cell": {"a": 12.842, "c": 16.158}, "sites": [["Rb", "6a", 0, 0, 0.25], ["Rb", "18e", 0.3738, 0, 0.25], ["Mn", "6b", 0, 0, 0], ["Br", "36f", 0.028, 0.1865, 0.4024]], "relaxed_in": "r²SCAN+U+rVV10 (U = 1.7 eV on Mn)", "starting_structure": "a calculated one from the Materials Cloud three-dimensional crystals database, as copied in the data set Massive Atomic Diversity"}, "values": {"has_imaginary_modes": false, "highest_frequency_cm-1": 173, "optical_frequencies_at_gamma_cm-1": [24, 24, 46, 50, 50, 53, 54, 56, 56, 56, 58, 58, 58, 60, 60, 63, 67, 67, 67, 67, 71, 71, 74, 74, 76, 76, 76, 85, 85, 85, 88, 88, 89, 91, 91, 92, 92, 92, 96, 96, 100, 100, 101, 103, 103, 104, 104, 110, 112, 112, 116, 116, 117, 125, 132, 134, 136, 144, 144, 151, 154, 155, 155], "highest_longitudinal_frequency_at_gamma_cm-1": 173, "frequencies_at_zone_boundary_cm-1": {"q = (1/2, 0, 1/2)": [25, 25, 27, 27, 43, 43, 45, 45, 49, 49, 51, 51, 54, 54, 58, 58, 59, 59, 65, 65, 68, 68, 69, 69, 76, 76, 77, 77, 80, 80, 81, 81, 84, 84, 85, 85, 89, 89, 93, 93, 95, 95, 96, 96, 99, 99, 107, 107, 108, 108, 110, 110, 113, 113, 118, 118, 130, 130, 135, 135, 151, 151, 153, 153, 167, 167], "q = (0, 1/2, 1)": [26, 31, 31, 38, 40, 41, 42, 43, 44, 48, 53, 53, 56, 57, 58, 60, 62, 63, 64, 65, 66, 67, 67, 68, 68, 73, 75, 75, 76, 78, 80, 81, 85, 85, 86, 88, 88, 89, 90, 92, 94, 95, 95, 98, 100, 100, 105, 106, 107, 110, 111, 112, 112, 113, 116, 118, 126, 135, 135, 136, 146, 148, 153, 160, 170, 171], "q = (0, 0, 3/2)": [34, 34, 34, 34, 42, 42, 42, 42, 42, 42, 45, 45, 57, 57, 57, 57, 62, 62, 66, 66, 66, 66, 71, 71, 75, 75, 75, 75, 80, 80, 82, 82, 82, 82, 85, 85, 85, 85, 86, 86, 98, 98, 98, 98, 99, 99, 104, 104, 104, 104, 112, 112, 114, 114, 114, 114, 129, 129, 135, 135, 161, 161, 161, 161, 164, 164]}, "dispersion_cm-1": {"(ζ, 0, 0)": {"ζ = 0": [0, 0, 0, 24, 24, 46, 50, 51, 53, 54, 56, 56, 56, 58, 58, 58, 60, 60, 63, 67, 67, 67, 70, 71, 71, 73, 74, 76, 77, 77, 85, 85, 88, 88, 89, 89, 91, 92, 92, 92, 94, 96, 96, 100, 101, 103, 103, 103, 104, 104, 110, 112, 116, 116, 117, 118, 125, 132, 133, 136, 144, 151, 151, 154, 155, 173], "ζ = 3/4*": [29, 31, 32, 34, 39, 41, 42, 45, 46, 49, 49, 51, 57, 58, 58, 59, 61, 61, 62, 63, 67, 67, 68, 71, 72, 74, 77, 77, 78, 79, 80, 81, 84, 84, 86, 86, 87, 88, 91, 94, 94, 94, 97, 97, 98, 98, 105, 106, 108, 109, 112, 112, 112, 113, 116, 116, 125, 135, 135, 135, 149, 154, 157, 159, 167, 168], "ζ = 3/2": [26, 31, 31, 38, 40, 41, 42, 43, 44, 48, 53, 53, 56, 57, 58, 60, 62, 63, 64, 65, 66, 67, 67, 68, 68, 73, 75, 75, 76, 78, 80, 81, 85, 85, 86, 88, 88, 89, 90, 92, 94, 95, 95, 98, 100, 100, 105, 106, 107, 110, 111, 112, 112, 113, 116, 118, 126, 135, 135, 136, 146, 148, 153, 160, 170, 171]}, "(ζ, ζ, 0)": {"ζ = 0": [0, 0, 0, 24, 24, 46, 50, 51, 53, 54, 56, 56, 56, 58, 58, 58, 60, 60, 63, 67, 67, 67, 70, 71, 71, 73, 74, 76, 77, 77, 85, 85, 88, 88, 89, 89, 91, 92, 92, 92, 94, 96, 96, 100, 101, 103, 103, 103, 104, 104, 110, 112, 116, 116, 117, 118, 125, 132, 133, 136, 144, 151, 151, 154, 155, 173], "ζ = 1/3*": [23, 26, 28, 36, 38, 39, 43, 46, 48, 48, 53, 54, 54, 57, 59, 59, 60, 62, 63, 65, 66, 66, 67, 70, 72, 73, 75, 75, 79, 80, 81, 82, 84, 85, 87, 87, 90, 90, 92, 92, 93, 95, 96, 98, 99, 100, 104, 106, 106, 110, 111, 112, 113, 113, 116, 119, 125, 134, 134, 135, 149, 150, 152, 158, 166, 172], "ζ = 1/2": [26, 31, 31, 38, 40, 41, 42, 43, 44, 48, 53, 53, 56, 57, 58, 60, 62, 63, 64, 65, 66, 67, 67, 68, 68, 73, 75, 75, 76, 78, 80, 81, 85, 85, 86, 88, 88, 89, 90, 92, 94, 95, 95, 98, 100, 100, 105, 106, 107, 110, 111, 112, 112, 113, 116, 118, 126, 135, 135, 136, 146, 148, 153, 160, 170, 171]}, "(0, 0, ζ)": {"ζ = 0": [0, 0, 0, 24, 24, 46, 50, 50, 53, 54, 56, 56, 56, 58, 58, 58, 60, 60, 63, 67, 67, 67, 67, 71, 71, 73, 74, 77, 77, 78, 85, 85, 85, 88, 88, 90, 91, 91, 92, 92, 94, 96, 96, 100, 100, 101, 103, 103, 104, 104, 110, 112, 112, 116, 116, 117, 132, 133, 136, 141, 144, 144, 154, 155, 155, 173], "ζ = 3/4*": [24, 24, 35, 35, 42, 42, 42, 42, 45, 48, 51, 51, 58, 58, 58, 59, 59, 63, 64, 64, 67, 67, 67, 71, 71, 71, 78, 80, 80, 81, 82, 83, 83, 84, 84, 85, 85, 87, 92, 92, 95, 95, 95, 98, 98, 98, 107, 107, 107, 107, 111, 111, 113, 113, 115, 117, 125, 135, 135, 137, 150, 150, 158, 162, 162, 170], "ζ = 3/2": [34, 34, 34, 34, 42, 42, 42, 42, 42, 42, 45, 45, 57, 57, 57, 57, 62, 62, 66, 66, 66, 66, 71, 71, 75, 75, 75, 75, 80, 80, 82, 82, 82, 82, 85, 85, 85, 85, 86, 86, 98, 98, 98, 98, 99, 99, 104, 104, 104, 104, 112, 112, 114, 114, 114, 114, 129, 129, 135, 135, 161, 161, 161, 161, 164, 164]}}, "density_of_states": {"bin_width_cm-1": 10, "percent_of_modes": [0, 1, 3, 3, 8, 9, 11, 9, 13, 12, 7, 9, 1, 5, 2, 4, 2, 1]}, "mean_frequency_cm-1": 87, "mean_frequency_by_element_cm-1": {"Rb": 73, "Mn": 134, "Br": 88}, "debye_temperature_of_the_mean_frequency_K": 166, "widest_gap_cm-1": 6, "branch_groups": [{"branches": 56, "range_cm-1": [0, 119], "kinetic_energy_percent": {"Br": 57, "Rb": 40}}, {"branches": 10, "range_cm-1": [125, 173], "kinetic_energy_percent": {"Mn": 45, "Br": 42, "Rb": 14}}], "zero_point_energy_meV_per_atom": 16.1, "vibrational_free_energy_meV_per_atom": {"50 K": 14, "100 K": 5, "200 K": -28, "298 K": -74, "600 K": -258, "1000 K": -562}, "vibrational_entropy_J_per_K_mol_atoms": {"50 K": 10.4, "100 K": 23.5, "200 K": 39.5, "298 K": 49.2, "600 K": 66.5, "1000 K": 79.2}, "isochoric_heat_capacity_J_per_K_mol_atoms": {"50 K": 15.4, "100 K": 21.7, "200 K": 24.0, "298 K": 24.5, "600 K": 24.8, "1000 K": 24.9}, "isochoric_specific_heat_at_298_K_J_per_g_K": 0.308, "mean_on_site_force_constant_N_per_m": {"Rb": 30, "Mn": 64, "Br": 41}, "rms_displacement_along_one_axis_at_298_K_Å": {"Rb": 0.169, "Mn": 0.134, "Br": 0.151}, "rms_displacement_along_one_axis_at_0_K_Å": {"Rb": 0.057, "Mn": 0.053, "Br": 0.054}, "rms_displacement_by_axis_at_298_K_Å": {"Rb": {"c": 0.161, "perpendicular to c": 0.173}, "Mn": {"c": 0.129, "perpendicular to c": 0.137}, "Br": {"c": 0.148, "perpendicular to c": 0.152}}}, "ground_state": {"method": "r²SCAN+U+rVV10", "program": "dft", "energy_above_hull_meV_per_atom": 0, "magnetic_order": "antiferromagnetic", "kind_of_order_is_decided_in_this_method": false}, "notes_on_the_results": {"notes": ["The zone's boundary is listed only where a wave doubles the cell. The softest mode there has 48% of its kinetic energy on Rb and 48% on Br. Rb moves furthest.", "The forces are those of its calculated antiferromagnetic order at 0 K.", "The remaining notes are on the crystal's structure and ground state.", "The magnetic order is undecided, since the lowest states are too close to rank with confidence. The spins lie 7.9 Å or more apart and hardly couple, so they would be paramagnetic at all but the lowest temperatures.", "The gap depends on the order: in r²SCAN+U+rVV10 and on the same k-points, another state, with a net moment of 5.0 μB per formula unit, has a gap that is 0.18 eV narrower."]}, "run_times": {"this_property": ["r²SCAN+U+rVV10 single point, 57 runs (spin-polarised): from 15 s (22 atoms, 16 k-points) to 85 s (44 atoms, 8 k-points) on 16 vCPUs, summing to 33 min.", "PBEsol+U single point (22 atoms, 3×3×3 k-mesh, spin-polarised): 17 s on 4 vCPUs (AMD EPYC).", "PBEsol+U relaxation, 3 runs (22 atoms, spin-polarised): from 13 s (3×3×3 k-mesh, 4 steps) to 17 s (54 k-points, 2 steps) on 16 vCPUs (AMD EPYC), summing to 46 s.", "PBEsol+U single point with band energies, 3 runs (22 atoms, 54 k-points, spin-polarised): from 19 s (bands at 15 k-points) to 28 s (bands at 28 k-points) on 16 vCPUs (AMD EPYC), summing to 68 s.", "PBEsol+U DFPT permittivity and Born charges with their ground state (22 atoms, 3×3×3 k-mesh, further k-points of its own for the field's response, spin-polarised): 62 s on 16 vCPUs (AMD EPYC).", "phonopy, phonon spectrum and thermal properties from given force constants (22 atoms): 4 s on 4 vCPUs (AMD EPYC).", "phonopy, phonon density of states from given force constants (22 atoms): 2 s on 4 vCPUs (AMD EPYC).", "phonopy, phonon dispersion from given force constants (22 atoms): 2 s on 4 vCPUs (AMD EPYC).", "Together these used 9.7 vCPU-hours."]}}